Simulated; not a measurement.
{"formula": "KCuAlF6", "space_group": "Pnma", "property": "infrared spectrum", "method": {"name": "r²SCAN, from the harmonic vibrations at Γ and the Born charges, with those charges from Berry phases, and with the electronic permittivity in HSE06", "program": "dft", "known_error": "In our tests of r²SCAN on 200 measured infrared and Raman lines of 41 crystals, half of the frequencies were within 1.6% and nine in ten within 7%, soft ones worst, but no intensity was compared with a measurement; none of those tests was on a magnet."}, "notes": ["In our tests HSE06's electronic permittivity was 5% below the measured one in MnO, and 7 to 25% below PBEsol+U's in four oxides.", "By symmetry, the optical modes are 14Ag + 10B1g + 14B2g + 10B3g, seen in Raman spectra alone; 16B1u + 12B2u + 16B3u, seen in infrared spectra alone; and 13Au, seen in neither.", "Only a few kinds of bond are examined in naming a mode's motion, so it may also stretch others.", "The lines are at their harmonic, transverse frequencies. Stability away from Γ wasn't calculated. Intensities are areas, averaged over directions and for a mole of the formula as it's written. A relative one has the largest as 100, and is null where symmetry forbids the line. Brackets give the direction of the field that is absorbed. Only the main shares of the kinetic energy are given.", "The remaining notes are on the crystal's structure and ground state.", "r²SCAN can choose the wrong magnetic order, or give one to a crystal that really has none."], "caution": "Some of these results are doubtful; see the notes after them.", "values": {"infrared_active_lines": 44, "strongest_line_cm-1": 597, "its_intensity_km_per_mol": 365, "total_intensity_km_per_mol": 2365, "highest_polar_longitudinal_frequency_cm-1": 715, "lines": [{"frequency_cm-1": 6, "symmetry": "Au", "relative_intensity": null, "raman_active": false, "kinetic_energy": "F 78%, Al 20%"}, {"frequency_cm-1": 71, "symmetry": "B3g", "relative_intensity": null, "raman_active": true, "kinetic_energy": "F 78%, K 19%"}, {"frequency_cm-1": 72, "symmetry": "Au", "relative_intensity": null, "raman_active": false, "kinetic_energy": "K 94%"}, {"frequency_cm-1": 74, "symmetry": "Ag", "relative_intensity": null, "raman_active": true, "kinetic_energy": "K 88%"}, {"frequency_cm-1": 78, "symmetry": "B2g", "relative_intensity": null, "raman_active": true, "kinetic_energy": "K 64%, F 19%, Cu 17%"}, {"frequency_cm-1": 81, "symmetry": "B1g", "relative_intensity": null, "raman_active": true, "kinetic_energy": "F 81%, K 18%"}, {"frequency_cm-1": 82, "symmetry": "B3u (∥ a)", "relative_intensity": 8, "raman_active": false, "kinetic_energy": "K 83%"}, {"frequency_cm-1": 83, "symmetry": "B1u (∥ c)", "relative_intensity": 4, "raman_active": false, "kinetic_energy": "K 60%, F 29%"}, {"frequency_cm-1": 85, "symmetry": "B2u (∥ b)", "relative_intensity": 14, "raman_active": false, "kinetic_energy": "K 81%"}, {"frequency_cm-1": 86, "symmetry": "Ag", "relative_intensity": null, "raman_active": true, "kinetic_energy": "F 48%, Cu 41%"}, {"frequency_cm-1": 98, "symmetry": "B1g", "relative_intensity": null, "raman_active": true, "kinetic_energy": "K 60%, F 23%, Cu 17%"}, {"frequency_cm-1": 98, "symmetry": "B3g", "relative_intensity": null, "raman_active": true, "kinetic_energy": "K 74%, F 18%"}, {"frequency_cm-1": 101, "symmetry": "B2g", "relative_intensity": null, "raman_active": true, "kinetic_energy": "K 67%, F 21%"}, {"frequency_cm-1": 106, "symmetry": "B1u (∥ c)", "relative_intensity": 1, "raman_active": false, "kinetic_energy": "F 45%, K 38%"}, {"frequency_cm-1": 112, "symmetry": "Au", "relative_intensity": null, "raman_active": false, "kinetic_energy": "F 90%"}, {"frequency_cm-1": 116, "symmetry": "Ag", "relative_intensity": null, "raman_active": true, "kinetic_energy": "K 47%, Cu 30%, F 24%"}, {"frequency_cm-1": 117, "symmetry": "B3u (∥ a)", "relative_intensity": 0, "raman_active": false, "kinetic_energy": "K 82%"}, {"frequency_cm-1": 121, "symmetry": "B1u (∥ c)", "relative_intensity": 13, "raman_active": false, "kinetic_energy": "K 77%, F 19%"}, {"frequency_cm-1": 123, "symmetry": "Au", "relative_intensity": null, "raman_active": false, "kinetic_energy": "F 88%"}, {"frequency_cm-1": 126, "symmetry": "Ag", "relative_intensity": null, "raman_active": true, "kinetic_energy": "K 51%, F 28%, Cu 22%"}, {"frequency_cm-1": 129, "symmetry": "B2g", "relative_intensity": null, "raman_active": true, "kinetic_energy": "F 73%, K 25%"}, {"frequency_cm-1": 130, "symmetry": "B1g", "relative_intensity": null, "raman_active": true, "kinetic_energy": "F 46%, Cu 36%, K 18%"}, {"frequency_cm-1": 132, "symmetry": "B2g", "relative_intensity": null, "raman_active": true, "kinetic_energy": "F 60%, K 29%"}, {"frequency_cm-1": 135, "symmetry": "B2u (∥ b)", "relative_intensity": 2, "raman_active": false, "kinetic_energy": "F 71%, Al 19%"}, {"frequency_cm-1": 140, "symmetry": "B1u (∥ c)", "relative_intensity": 6, "raman_active": false, "kinetic_energy": "F 53%, Cu 34%"}, {"frequency_cm-1": 144, "symmetry": "B3u (∥ a)", "relative_intensity": 10, "raman_active": false, "kinetic_energy": "F 56%, Cu 18%"}, {"frequency_cm-1": 145, "symmetry": "B2u (∥ b)", "relative_intensity": 5, "raman_active": false, "kinetic_energy": "F 71%, Al 17%"}, {"frequency_cm-1": 148, "symmetry": "Au", "relative_intensity": null, "raman_active": false, "kinetic_energy": "Cu 75%, F 21%"}, {"frequency_cm-1": 152, "symmetry": "B3u (∥ a)", "relative_intensity": 3, "raman_active": false, "kinetic_energy": "Cu 79%"}, {"frequency_cm-1": 153, "symmetry": "Ag", "relative_intensity": null, "raman_active": true, "kinetic_energy": "F 77%, Cu 23%"}, {"frequency_cm-1": 157, "symmetry": "B3u (∥ a)", "relative_intensity": 10, "raman_active": false, "kinetic_energy": "F 60%, Cu 25%"}, {"frequency_cm-1": 158, "symmetry": "B2g", "relative_intensity": null, "raman_active": true, "kinetic_energy": "F 62%, Cu 25%"}, {"frequency_cm-1": 159, "symmetry": "B3g", "relative_intensity": null, "raman_active": true, "kinetic_energy": "Cu 53%, F 41%"}, {"frequency_cm-1": 168, "symmetry": "Ag", "relative_intensity": null, "raman_active": true, "kinetic_energy": "F 82%, Cu 17%"}, {"frequency_cm-1": 182, "symmetry": "B2u (∥ b)", "relative_intensity": 0, "raman_active": false, "kinetic_energy": "F 95%"}, {"frequency_cm-1": 183, "symmetry": "B3g", "relative_intensity": null, "raman_active": true, "kinetic_energy": "F 87%"}, {"frequency_cm-1": 183, "symmetry": "Au", "relative_intensity": null, "raman_active": false, "kinetic_energy": "F 85%"}, {"frequency_cm-1": 186, "symmetry": "B2g", "relative_intensity": null, "raman_active": true, "kinetic_energy": "F 98%"}, {"frequency_cm-1": 200, "symmetry": "B1u (∥ c)", "relative_intensity": 27, "raman_active": false, "kinetic_energy": "Cu 63%, F 35%"}, {"frequency_cm-1": 200, "symmetry": "Ag", "relative_intensity": null, "raman_active": true, "kinetic_energy": "F 58%, Cu 40%"}, {"frequency_cm-1": 206, "symmetry": "B1g", "relative_intensity": null, "raman_active": true, "kinetic_energy": "F 98%"}, {"frequency_cm-1": 214, "symmetry": "B3g", "relative_intensity": null, "raman_active": true, "kinetic_energy": "F 97%"}, {"frequency_cm-1": 230, "symmetry": "B3u (∥ a)", "relative_intensity": 2, "raman_active": false, "kinetic_energy": "F 97%"}, {"frequency_cm-1": 234, "symmetry": "B2g", "relative_intensity": null, "raman_active": true, "kinetic_energy": "Cu 79%, F 21%"}, {"frequency_cm-1": 237, "symmetry": "B2u (∥ b)", "relative_intensity": 15, "raman_active": false, "kinetic_energy": "F 57%, Cu 39%"}, {"frequency_cm-1": 238, "symmetry": "B3u (∥ a)", "relative_intensity": 0, "raman_active": false, "kinetic_energy": "F 95%"}, {"frequency_cm-1": 238, "symmetry": "B1u (∥ c)", "relative_intensity": 3, "raman_active": false, "kinetic_energy": "F 98%"}, {"frequency_cm-1": 243, "symmetry": "Au", "relative_intensity": null, "raman_active": false, "kinetic_energy": "F 83%"}, {"frequency_cm-1": 244, "symmetry": "B2u (∥ b)", "relative_intensity": 0, "raman_active": false, "kinetic_energy": "F 89%"}, {"frequency_cm-1": 248, "symmetry": "B1u (∥ c)", "relative_intensity": 0, "raman_active": false, "kinetic_energy": "F 87%"}, {"frequency_cm-1": 253, "symmetry": "B1g", "relative_intensity": null, "raman_active": true, "kinetic_energy": "F 85%"}, {"frequency_cm-1": 271, "symmetry": "B1g", "relative_intensity": null, "raman_active": true, "kinetic_energy": "F 76%, Cu 23%", "motion": "stretches Cu–F"}, {"frequency_cm-1": 272, "symmetry": "B3u (∥ a)", "relative_intensity": 3, "raman_active": false, "kinetic_energy": "F 99%"}, {"frequency_cm-1": 275, "symmetry": "B3g", "relative_intensity": null, "raman_active": true, "kinetic_energy": "F 80%, Cu 20%", "motion": "stretches Cu–F"}, {"frequency_cm-1": 277, "symmetry": "B1u (∥ c)", "relative_intensity": 2, "raman_active": false, "kinetic_energy": "F 99%"}, {"frequency_cm-1": 290, "symmetry": "Ag", "relative_intensity": null, "raman_active": true, "kinetic_energy": "F 99%"}, {"frequency_cm-1": 308, "symmetry": "B3u (∥ a)", "relative_intensity": 0, "raman_active": false, "kinetic_energy": "F 98%"}, {"frequency_cm-1": 310, "symmetry": "B1u (∥ c)", "relative_intensity": 6, "raman_active": false, "kinetic_energy": "F 93%"}, {"frequency_cm-1": 325, "symmetry": "B1g", "relative_intensity": null, "raman_active": true, "kinetic_energy": "F 93%"}, {"frequency_cm-1": 326, "symmetry": "Au", "relative_intensity": null, "raman_active": false, "kinetic_energy": "F 53%, Al 47%"}, {"frequency_cm-1": 327, "symmetry": "B3g", "relative_intensity": null, "raman_active": true, "kinetic_energy": "F 99%"}, {"frequency_cm-1": 327, "symmetry": "B2u (∥ b)", "relative_intensity": 40, "raman_active": false, "kinetic_energy": "F 65%, Al 35%"}, {"frequency_cm-1": 332, "symmetry": "Ag", "relative_intensity": null, "raman_active": true, "kinetic_energy": "F 100%"}, {"frequency_cm-1": 337, "symmetry": "B2g", "relative_intensity": null, "raman_active": true, "kinetic_energy": "F 99%"}, {"frequency_cm-1": 340, "symmetry": "B3u (∥ a)", "relative_intensity": 2, "raman_active": false, "kinetic_energy": "F 86%"}, {"frequency_cm-1": 351, "symmetry": "B2u (∥ b)", "relative_intensity": 3, "raman_active": false, "kinetic_energy": "F 74%, Al 21%"}, {"frequency_cm-1": 353, "symmetry": "Au", "relative_intensity": null, "raman_active": false, "kinetic_energy": "F 66%, Al 34%"}, {"frequency_cm-1": 358, "symmetry": "B2g", "relative_intensity": null, "raman_active": true, "kinetic_energy": "F 99%"}, {"frequency_cm-1": 363, "symmetry": "Ag", "relative_intensity": null, "raman_active": true, "kinetic_energy": "F 100%"}, {"frequency_cm-1": 366, "symmetry": "B2g", "relative_intensity": null, "raman_active": true, "kinetic_energy": "F 99%"}, {"frequency_cm-1": 368, "symmetry": "B2u (∥ b)", "relative_intensity": 58, "raman_active": false, "kinetic_energy": "F 58%, Al 38%"}, {"frequency_cm-1": 373, "symmetry": "B1g", "relative_intensity": null, "raman_active": true, "kinetic_energy": "F 99%", "motion": "stretches Al–F"}, {"frequency_cm-1": 381, "symmetry": "Ag", "relative_intensity": null, "raman_active": true, "kinetic_energy": "F 100%"}, {"frequency_cm-1": 390, "symmetry": "Au", "relative_intensity": null, "raman_active": false, "kinetic_energy": "F 68%, Al 24%", "motion": "stretches Cu–F"}, {"frequency_cm-1": 394, "symmetry": "B1u (∥ c)", "relative_intensity": 5, "raman_active": false, "kinetic_energy": "F 77%, Al 19%"}, {"frequency_cm-1": 396, "symmetry": "B3u (∥ a)", "relative_intensity": 0, "raman_active": false, "kinetic_energy": "F 85%"}, {"frequency_cm-1": 398, "symmetry": "Ag", "relative_intensity": null, "raman_active": true, "kinetic_energy": "F 99%"}, {"frequency_cm-1": 418, "symmetry": "B3g", "relative_intensity": null, "raman_active": true, "kinetic_energy": "F 100%", "motion": "stretches Al–F"}, {"frequency_cm-1": 419, "symmetry": "B3u (∥ a)", "relative_intensity": 4, "raman_active": false, "kinetic_energy": "F 82%"}, {"frequency_cm-1": 420, "symmetry": "B1u (∥ c)", "relative_intensity": 8, "raman_active": false, "kinetic_energy": "F 77%, Al 16%"}, {"frequency_cm-1": 424, "symmetry": "B2g", "relative_intensity": null, "raman_active": true, "kinetic_energy": "F 87%", "motion": "stretches Cu–F"}, {"frequency_cm-1": 433, "symmetry": "B3g", "relative_intensity": null, "raman_active": true, "kinetic_energy": "F 100%", "motion": "stretches Al–F"}, {"frequency_cm-1": 439, "symmetry": "B1u (∥ c)", "relative_intensity": 11, "raman_active": false, "kinetic_energy": "F 49%, Cu 45%", "motion": "stretches Cu–F"}, {"frequency_cm-1": 457, "symmetry": "B1g", "relative_intensity": null, "raman_active": true, "kinetic_energy": "F 100%", "motion": "stretches Al–F"}, {"frequency_cm-1": 459, "symmetry": "B2g", "relative_intensity": null, "raman_active": true, "kinetic_energy": "F 63%, Cu 37%", "motion": "stretches Cu–F"}, {"frequency_cm-1": 512, "symmetry": "B1u (∥ c)", "relative_intensity": 0, "raman_active": false, "kinetic_energy": "F 91%", "motion": "stretches Cu–F"}, {"frequency_cm-1": 530, "symmetry": "B2g", "relative_intensity": null, "raman_active": true, "kinetic_energy": "F 98%", "motion": "stretches Cu–F and Al–F"}, {"frequency_cm-1": 542, "symmetry": "Ag", "relative_intensity": null, "raman_active": true, "kinetic_energy": "F 89%", "motion": "stretches Cu–F"}, {"frequency_cm-1": 549, "symmetry": "B2g", "relative_intensity": null, "raman_active": true, "kinetic_energy": "F 100%", "motion": "stretches Cu–F"}, {"frequency_cm-1": 550, "symmetry": "B3u (∥ a)", "relative_intensity": 87, "raman_active": false, "kinetic_energy": "F 75%, Cu 21%", "motion": "stretches Cu–F"}, {"frequency_cm-1": 560, "symmetry": "Ag", "relative_intensity": null, "raman_active": true, "kinetic_energy": "F 89%", "motion": "stretches Cu–F"}, {"frequency_cm-1": 574, "symmetry": "Au", "relative_intensity": null, "raman_active": false, "kinetic_energy": "Al 60%, F 40%", "motion": "stretches Al–F"}, {"frequency_cm-1": 576, "symmetry": "B2u (∥ b)", "relative_intensity": 10, "raman_active": false, "kinetic_energy": "Al 60%, F 39%", "motion": "stretches Al–F"}, {"frequency_cm-1": 579, "symmetry": "B1u (∥ c)", "relative_intensity": 25, "raman_active": false, "kinetic_energy": "Al 83%, F 17%", "motion": "stretches Al–F"}, {"frequency_cm-1": 588, "symmetry": "B3u (∥ a)", "relative_intensity": 11, "raman_active": false, "kinetic_energy": "Al 85%, F 15%", "motion": "stretches Al–F"}, {"frequency_cm-1": 597, "symmetry": "B1u (∥ c)", "relative_intensity": 100, "raman_active": false, "kinetic_energy": "Al 63%, F 36%", "motion": "stretches Al–F"}, {"frequency_cm-1": 607, "symmetry": "B3u (∥ a)", "relative_intensity": 70, "raman_active": false, "kinetic_energy": "Al 61%, F 38%", "motion": "stretches Al–F"}, {"frequency_cm-1": 610, "symmetry": "Au", "relative_intensity": null, "raman_active": false, "kinetic_energy": "F 53%, Al 47%", "motion": "stretches Al–F"}, {"frequency_cm-1": 615, "symmetry": "B2u (∥ b)", "relative_intensity": 37, "raman_active": false, "kinetic_energy": "Al 51%, F 49%", "motion": "stretches Al–F"}, {"frequency_cm-1": 618, "symmetry": "B3g", "relative_intensity": null, "raman_active": true, "kinetic_energy": "F 100%", "motion": "stretches Al–F"}, {"frequency_cm-1": 622, "symmetry": "B2u (∥ b)", "relative_intensity": 30, "raman_active": false, "kinetic_energy": "F 72%, Al 28%", "motion": "stretches Al–F"}, {"frequency_cm-1": 622, "symmetry": "Au", "relative_intensity": null, "raman_active": false, "kinetic_energy": "F 70%, Al 29%", "motion": "stretches Al–F"}, {"frequency_cm-1": 624, "symmetry": "B1g", "relative_intensity": null, "raman_active": true, "kinetic_energy": "F 99%", "motion": "stretches Al–F"}, {"frequency_cm-1": 653, "symmetry": "B1u (∥ c)", "relative_intensity": 0, "raman_active": false, "kinetic_energy": "Al 51%, F 49%", "motion": "stretches Al–F"}, {"frequency_cm-1": 683, "symmetry": "B3u (∥ a)", "relative_intensity": 10, "raman_active": false, "kinetic_energy": "Al 58%, F 42%", "motion": "stretches Al–F"}]}, "structure": {"cell": {"a": 6.632, "b": 7.039, "c": 9.739}, "sites": [["K", "4c", 0.0141, 0.25, 0.3814], ["Cu", "4c", 0.1839, 0.25, 0.7382], ["Al", "4a", 0, 0, 0], ["F", "4c", 0.0679, 0.25, 0.0135], ["F", "4c", 0.4252, 0.25, 0.8379], ["F", "8d", 0.1139, 0.5092, 0.8322], ["F", "8d", 0.2387, 0.5574, 0.0751]], "relaxed_in": "r²SCAN", "starting_structure": "a calculated one from the Materials Project"}, "ground_state": {"method": "r²SCAN", "program": "dft", "energy_above_hull_meV_per_atom": 0, "magnetic_order": "antiferromagnetic"}, "notes_on_the_results": {"notes": ["The second strongest line, at 550 cm⁻¹, is 87% as strong as the strongest, so a small error could make them change places.", "The Born charges, as means over directions and each element's atoms, are 1.21 for K, 2.13 for Cu, 2.92 for Al and −1.04 for F. A line's dipole needn't follow from the mean Born charges, since their principal values run from −1.66 to −0.52 for F.", "The lowest vibration at Γ, at 6 cm⁻¹, is too near zero to tell whether the crystal would distort.", "The remaining notes are on the crystal's structure and ground state.", "Without a U, the gap in r²SCAN of a compound with moments on an open d shell can be several times too narrow."]}, "run_times": {"this_property": ["r²SCAN finite-difference Γ-point phonons with their ground state (36 atoms, 72 k-points, spin-polarised): 42 min on 16 vCPUs (Intel Xeon).", "r²SCAN single point with Berry-phase polarisation, 32 runs (36 atoms, 144 k-points, spin-polarised): 29 s to 4.7 min each on 16 vCPUs, summing to 67 min.", "HSE06 single point (36 atoms, 24 k-points, spin-polarised): 4.2 min on 16 vCPUs (Intel Xeon).", "HSE06 DFPT permittivity and Born charges with their ground state (36 atoms, 24 k-points, further k-points of its own for the field's response, spin-polarised): 31 min on 32 vCPUs (Intel Xeon).", "Together these used 47 vCPU-hours."]}}